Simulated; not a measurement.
{"formula": "Ba2CuMgMn2F14", "space_group": "P-1", "property": "orbital make-up of the electronic states", "method": {"name": "r²SCAN+U (U = 3 eV on Cu and 1.7 eV on Mn), with Löwdin's projections of the states", "program": "our DFT code", "known_error": "In our tests on eleven compounds of Cr to Ni, VASP's U, which acts on other orbitals than our DFT code's, gave the d states 1 to 9 points more of the valence edge, in one made the lowest empty state another band's, and moved the d states' centre up by up to 0.4 eV and the anion's p down by up to 0.6 in the five where those were compared, while another choice of orbitals often changes a share by 10 to 60% of itself."}, "notes": ["Our DFT code projects the states on free atoms' orbitals, made orthogonal by Löwdin's method, and our own script averages over energy, so counts and shares are approximate.", "A shell's centre is the mean energy of the middle 80% of its filled states, over all its element's atoms, and its marks are the means around their 10% and 90% points. Its count includes its share of the bonds, so a formally empty shell has one too.", "What a shell has below the lowest energy that is counted, as in the 2s bands of N, O and F, is left out, so its count can be short.", "Energies are from the valence-band top, and states are counted down to −12 eV, or −17 for Ba 5p. A shell may have gaps between its marks, so its centre is a mean and needn't be a level. Weight in a distant band can pull a mark far out, and the centre too.", "The U lowers the filled states of the shell that it acts on and raises the empty ones, so these figures depend on its size.", "The shares of the highest filled and the lowest empty state are means over any states that are degenerate with them. Those within 0.3 eV can differ, since a flatter band nearby can outweigh that state.", "The rest of the states lies in shells that aren't named, such as most elements' outer s, or in no orbital, as between the atoms. Most metals' empty p shells aren't projected on, so their neighbours' counts and shares take in part of that weight.", "The empty d shell of Ba is projected on for the shares, and not for the counts.", "The d shell of Ba is wide enough to take in part of the neighbours' states, so its weight in the filled states can be too high.", "These states are calculated without spin–orbit coupling, which would split Ba 5p.", "The remaining notes are on the crystal's structure and ground state.", "In our tests on five chlorides and bromides, the gap in r²SCAN with a U was up to 1.5 eV too narrow. We have tested no fluoride, whose gap may be several eV too narrow.", "r²SCAN+U can choose the wrong magnetic order, or give one to a crystal that really has none.", "Where Cu is beyond divalent, the gap and the moments can be false: r²SCAN with a U gave both to LaCuO₃, whose films are paramagnetic metals (Wang et al., arXiv:2504.07369, 2025)."], "caution": "The crystal's structure or ground state is in some doubt; see the notes after the results.", "values": {"filled_shells": {"Ba 5p": {"electrons_per_atom": 6.0, "centre_eV": -10.45, "lower_mark_eV": -10.6, "upper_mark_eV": -9.2}, "Cu 3d": {"electrons_per_atom": 9.1, "centre_eV": -3.34, "lower_mark_eV": -5.7, "upper_mark_eV": -1.5}, "Mn 3d": {"electrons_per_atom": 4.8, "centre_eV": -3.77, "lower_mark_eV": -6.0, "upper_mark_eV": -0.9}, "F 2p": {"electrons_per_atom": 5.7, "centre_eV": -3.71, "lower_mark_eV": -5.6, "upper_mark_eV": -2.2}}, "shares_within_0.3_eV_of_the_valence_band_top_percent": {"Mn 3d": 50, "F 2p": 44, "Cu 3d": 2, "the rest": 3}, "shares_within_0.3_eV_of_the_conduction_band_bottom_percent": {"Mn 3d": 63, "F 2p": 31, "Cu 3d": 1, "Ba 5d": 1, "the rest": 4}, "shares_of_the_highest_filled_state_percent": {"Mn 3d": 48, "F 2p": 45, "Cu 3d": 4, "the rest": 3}, "shares_of_the_lowest_empty_state_percent": {"Mn 3d": 62, "F 2p": 30, "Cu 3d": 2, "Ba 5d": 1, "the rest": 5}, "other_spins_edge_below_the_valence_band_top_eV": 1.42, "other_spins_edge_above_the_conduction_band_bottom_eV": 2.02, "top_and_bottom_have_opposite_spins": false}, "structure": {"cell": {"a": 5.262, "b": 7.287, "c": 14.592, "alpha": 87.02, "beta": 89.92, "gamma": 70.56}, "sites": [["Ba", "2i", 0.2431, 0.3721, 0.3736], ["Ba", "2i", 0.3755, 0.3642, 0.8774], ["Cu", "1a", 0, 0, 0], ["Cu", "1b", 0, 0, 0.5], ["Mg", "2i", 0.0301, 0.0305, 0.7504], ["Mn", "2i", 0.3709, 0.2393, 0.1276], ["Mn", "2i", 0.3925, 0.2315, 0.6243], ["F", "2i", 0.0257, 0.0811, 0.3737], ["F", "2i", 0.0912, 0.271, 0.5438], ["F", "2i", 0.0969, 0.206, 0.2088], ["F", "2i", 0.0979, 0.3004, 0.7288], ["F", "2i", 0.1146, 0.8871, 0.1223], ["F", "2i", 0.1531, 0.4832, 0.0902], ["F", "2i", 0.2368, 0.1438, 0.0117], ["F", "2i", 0.3399, 0.4907, 0.5985], ["F", "2i", 0.3446, 0.7772, 0.2863], ["F", "2i", 0.3622, 0.7162, 0.9533], ["F", "2i", 0.3727, 0.8359, 0.4911], ["F", "2i", 0.3831, 0.9959, 0.8339], ["F", "2i", 0.4073, 0.9837, 0.6584], ["F", "2i", 0.4775, 0.6382, 0.7727]], "relaxed_in": "r²SCAN+U (U = 3 eV on Cu and 1.7 eV on Mn)", "starting_structure": "a calculated one from the Materials Project"}, "ground_state": {"method": "r²SCAN+U", "program": "our DFT code", "energy_above_hull_meV_per_atom": 26, "magnetic_order": "ferrimagnetic", "kind_of_order_is_decided_in_this_method": false}, "notes_on_the_results": {"notes": ["The highest energy at which Ba 5p holds most of the states is −10.28 eV, and the next band begins 3.55 eV above that.", "The remaining notes are on the crystal's structure and ground state.", "The crystal's relaxation began in space group P1 with 40 atoms in the primitive cell, and ended within 0.03 Å of the higher symmetry of space group P-1.", "The magnetic order is undecided, since the lowest states are too close to rank with confidence.", "The electrons with a U may settle in several states, and this is the lowest that a search found in this cell."]}, "run_times": {"this_property": ["Our DFT code, r²SCAN+U single point with density of states, 2 runs (40 atoms, 60 k-points, 352-point k-mesh for the density of states, spin-polarised): 14 to 15 min each on 16 vCPUs (AMD EPYC).", "Of these, the runs added for the analysis of the shells (methods run: r²SCAN+U) used 3.7 vCPU-hours.", "Of these, the runs added for the analysis of the band edges (methods run: r²SCAN+U) used 4.1 vCPU-hours.", "A calculation may also rest on runs that weren't added for it."]}}